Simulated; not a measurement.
{"formula": "Mn3Pd3Pt2", "space_group": "Cmmm", "property": "electric field gradients and quadrupole couplings", "method": {"name": "r²SCAN", "program": "our DFT code", "known_error": "These runs use our DFT code's usual PAW data, as the ground state did."}, "notes": ["The gradients are for atoms at rest. Vzz is the tensor's principal value of largest size. A coupling is the size of eQVzz/h, for the isotope's tabulated quadrupole moment Q (Stone, IAEA, INDC(NDS)-0833, 2021). A site's number counts its element's sites in the structure's order.", "Spin–orbit coupling is left out, which can move the gradients at and beside Pt. In our tests it moved some heavy elements' by next to nothing, and Bi's in Bi₂Se₃ by over half.", "We haven't compared a gradient at Pt with measurement, so the known error doesn't cover it.", "The gradients are those of the magnetic state, whose order, uneven filling of the orbitals or slight distortion can give a site a gradient or an asymmetry that the structure's symmetry forbids. Where it makes a site's atoms differ, the largest is given. An NQR line leaves out the hyperfine field of that order, which would split it.", "The remaining notes are on the crystal's structure and ground state.", "r²SCAN can give a metal moments that are too large, or that the real one lacks, and can choose the wrong order.", "r²SCAN's large moments on Mn made several metals' volumes over 5% too large in our tests."], "caution": "Some of these results are doubtful; see the notes after them.", "values": {"sites": {"Mn1": {"Vzz_1e21_V_per_m2": 3.58, "asymmetry": 0.09, "isotope": "55Mn", "quadrupole_coupling_size_MHz": 28.5, "highest_NQR_line_MHz": 8.55}, "Mn2": {"Vzz_1e21_V_per_m2": 1.05, "asymmetry": 0.73, "isotope": "55Mn", "quadrupole_coupling_size_MHz": 8.39, "highest_NQR_line_MHz": 2.32}, "Pd1": {"Vzz_1e21_V_per_m2": -2.32, "asymmetry": 0.48, "isotope": "105Pd", "quadrupole_coupling_size_MHz": 37.0, "highest_NQR_line_MHz": 10.7}, "Pd2": {"Vzz_1e21_V_per_m2": 4.64, "asymmetry": 0.74, "isotope": "105Pd", "quadrupole_coupling_size_MHz": 74.1, "highest_NQR_line_MHz": 20.5}, "Pt": {"Vzz_1e21_V_per_m2": 5.83, "asymmetry": 0.85, "Vzz_axis": "along a"}}}, "structure": {"cell": {"a": 7.539, "b": 7.908, "c": 3.972}, "sites": [["Mn", "2a", 0, 0, 0], ["Mn", "4j", 0, 0.2642, 0.5], ["Pd", "2b", 0.5, 0, 0], ["Pd", "4e", 0.25, 0.25, 0], ["Pt", "4h", 0.2346, 0, 0.5]], "relaxed_in": "r²SCAN", "starting_structure": "a calculated one from the Open Quantum Materials Database"}, "ground_state": {"method": "r²SCAN", "program": "our DFT code", "energy_above_hull_meV_per_atom": 6, "magnetic_order": "ferrimagnetic"}, "notes_on_the_results": {"notes": ["By Löwdin's projections in our DFT code, Pt's d orbitals hold 9.16 electrons, and dxy + dx²−y² − (dxz + dyz)/2 − dz² is −0.02, with z along the axis of Vzz. These counts move charge from anions to cations, so they compare only between sites with like neighbours, and to about 0.03 electron. A positive imbalance makes Vzz more positive, but uneven p orbitals, which aren't counted, often outweigh it.", "The gradient at Pd1, Pd2 and Pt is what is left of large parts that cancel. In our repeats of gradients over 0.3 × 10²¹ V/m² that passed our other checks, our DFT code's and VASP's sizes differed by over a quarter at 3 of 36 sites of Pd.", "At Mn1, Mn2, Pd1 and Pd2, a coarser mesh of k-points may change the gradient by up to a quarter, or by 0.04 × 10²¹ V/m² where it is small.", "Where the asymmetry is near 1, Vzz's sign and axis say little."]}, "run_times": {"this_property": ["Our DFT code, r²SCAN single point with electric field gradients (8 atoms, 3,388 k-points, spin-polarised): 80 s on 16 vCPUs (Intel Xeon).", "Our DFT code, r²SCAN single point with electric field gradients on a coarser k-mesh as a check (8 atoms, 1,584 k-points, spin-polarised): 28 s on 16 vCPUs (Intel Xeon).", "Our DFT code, r²SCAN single point (8 atoms, 800 k-points, spin-polarised): 38 s on 16 vCPUs (AMD EPYC).", "Together these used 39 vCPU-minutes."]}}